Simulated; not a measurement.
{"defect": "Al in place of Hf", "place": "3.3 Å from the electrode's outer plane at interface 1, in the monoclinic HfO₂", "stack": "monoclinic HfO₂(010) between TiN(001) electrodes", "series": ["Al in place of the oxide's cation, in a stack of monoclinic HfO₂(010) between TiN(001) electrodes, by its depth", "Impurities in place of the oxide's cation at interface 1, in a stack of monoclinic HfO₂(010) between TiN(001) electrodes, by the element", "Al in place of the oxide's cation at the interface, for monoclinic HfO₂ between electrodes, by the electrode"], "model": "The clean cell has 288 atoms and an area of 107 Å², with sides of 10.6 and 10.7 Å. It repeats the electrode and the oxide with no vacuum, so it's a shorted capacitor with two interfaces, whose outer planes of metal are 21.5 Å apart. The electrode is 5 atomic planes of rock-salt TiN(001). It's strained by +2.5% and −3.0% in the plane, to fit the oxide, which has r²SCAN's lattice. The oxide has its exact formula, with no further oxygen for the electrode. From interface 1 to 2, its planes of 8 cations have 12, 12, 16, 16, 16, 16, 13 and 11 O atoms before, between and after them. The electrode has drawn O outwards, so that the oxide's outer layers are rebuilt and have O vacancies of their own. The learned potential PET-MAD annealed its faces from 2200 K, with springs that kept the electrode whole and the layers from mixing. r²SCAN took the lowest of 3 such stacks, tried 14 local disturbances on it (none of the last round lowered it by over 0.06 eV), and relaxed its atoms and period. It is one model, and a real interface has many structures. ", "method": "Plane-wave PAW DFT, with waves that fade out about a cutoff of 510 eV and end at 561, a shifted 2×2×1 k-mesh and 0.2 eV of Gaussian smearing, extrapolated to none. The meta-GGA r²SCAN relaxed all the atoms. The screened hybrid HSE06, the meta-GGA LAK and the GGA PBEsol are single points on its structures. Each functional's last run had a search for lower electronic states, and a free spin unless a note says otherwise. A hybrid gives the oxide the widest gap of these, and is the least suited to the metal. The learned potential PET-MAD relaxed 16 starts at this site. r²SCAN relaxed 3 of the resulting forms. Before r²SCAN's lowest form was chosen, another learned potential relaxed 64 distortions of the best so far, and r²SCAN relaxed 3 of the new forms that it gave. The lattice is the clean stack's. Every formation energy includes r²SCAN's step to a 4×4×1 mesh, which is +0.01 eV. The oxide's band edges are its bulk's in the same functional, lined up by the potential at its inner atoms. The cell is neutral, so any charge on the defect comes from the electrodes, whose Fermi level sets it. Every value is for this cell's 9.4 × 10¹³ defects per cm², with no correction to a lone defect. Inside the oxide that density favours smaller charges, lowers a positive defect's levels and raises a negative one's. No value has vibrations or temperature.", "known_errors": "Against 10 measured barriers for electrons, in stacks with stoichiometric interfaces, HSE06 was 1.34 eV off on average (42% of their size), mostly too low. That failed our check, as it did no better between like cases than predicting no change. Against 8 measured barriers for electrons, in stacks with oxidised interfaces, HSE06 was 0.80 eV off on average (25% of their size), mostly too low. That failed our check, as it did no better between like cases than predicting no change. A defect's shift of the barrier had the measured sign in 9 of 9 cases in HSE06, as a median over sites, though 7 of those medians were under 0.1 eV. No formation energy or size of a shift was checked. Where this model's barriers differ from a real gate's, a defect inside the oxide can take another charge there, and its energy differs by about its charge times that. In r²SCAN, doubling the cell's area (at one k-point) lowered the formation energies of charged defects inside the oxide by 0.07 to 0.21 eV in HfO₂ (four cases, averaging 3.5% of their mean size) and by 0.4 to 0.5 eV in SiO₂ (three, 23%). It moved two in amorphous Al₂O₃ by −0.1 and +0.7 eV, the second of which had rebuilt the small cell's glass, and two at an interface by up to 0.06 eV. A harder search, from other random starts, agreed within 0.02 eV in 22 of 23 sampled cases, and lowered one O vacancy in a glass by 1.4 eV (23%). Both used only PET-MAD. Further starts from another learned potential lowered 5 of 50 cases by over 0.1 eV, by a median of 0.4 eV (19%) and up to 4.8, and the method says whether this case had those. No search annealed, so a lower form can still be missed, above all in a glass.", "notes": ["The clean oxide has filled states of its own in its gap, 0.6 eV under the Fermi level in r²SCAN."], "conventions": "A formation energy exchanges atoms with fcc Al and hcp Hf. A solid element has its r²SCAN structure and no spin, and a hybrid's energy for a metal is a doubtful zero. Edges and peaks count from the Fermi level, and the near atoms' places from the defect, with z rising through the oxide from interface 1 to 2. The barrier runs from the Fermi level to the oxide's conduction edge. The bands' shift fades towards a far electrode because the two are shorted. The barrier's shift follows that of the bands back to the nearer interface, and a positive one raises the electrode's effective work function. A peak is one in the density of Kohn–Sham states on the oxide's atoms near the defect, between −5 and +2.8 eV, and isn't a charge transition level. An orbital of both spins that lay wholly on those atoms would count as two states.", "the_site_in_the_clean_stack_in_r²SCAN": [{"atom": "Hf136", "bonds_angstrom": ["O 1.96", "O 2.08", "O 2.11", "O 2.16", "O 2.21", "O 2.25", "O 2.78"], "bader_charge": 2.73}], "formation_energy_eV": {"HSE06": 1.24, "LAK": 1.12, "r²SCAN": 1.29, "PBEsol": 1.44}, "shift_of_that_barrier_eV": {"HSE06": 0.08, "LAK": 0.08, "r²SCAN": 0.07, "PBEsol": 0.06}, "agreement_of_the_functionals": {"formation_energy": "the same sign in all, with a spread of 0.32 eV, or 25% of its mean size", "shift_of_the_barrier": "the same sign in all, with a spread of 0.02 eV, or 28% of its mean size"}, "relaxed_structure": {"r²SCAN": {"bonds_angstrom": {"Al289": {"O128": 1.77, "O151": 1.83, "O140": 1.89, "O141": 1.9, "O123": 2.02}}, "largest_move_of_a_host_atom_angstrom": {"within 5 Å": 0.25, "beyond": 0.11}, "near_atoms_angstrom": {"Al289": [0.0, 0.0, 0.0], "O128": [-0.37, -1.21, -1.24], "O151": [0.87, -1.11, 1.16], "O140": [-1.63, -0.02, 0.95], "O141": [0.64, 1.45, 1.05], "O123": [1.58, 0.62, -1.1], "O146": [-2.14, 1.69, -1.17], "Hf155": [2.02, 0.29, 2.18], "Hf129": [2.13, 2.47, -0.47], "Hf132": [-0.7, -3.15, -0.96], "O126": [0.36, 3.13, -1.25], "N102": [0.01, 0.97, -3.32], "Ti114": [-0.3, -1.07, -3.28], "Hf158": [-0.55, 2.44, 2.53], "Hf159": [0.32, -2.49, 2.56], "O147": [-0.81, -3.43, 1.1], "Ti113": [2.0, 0.5, -3.08]}}}, "other_minima_without_the_electronic_search": {"r²SCAN": [{"eV_higher": 0.22, "bonded_to": "four O"}, {"eV_higher": 0.59, "bonded_to": "four O"}]}, "electrons": {"HSE06": {"oxide_edges_nearest_the_defect_in_the_clean_stack_eV": {"valence": -4.67}, "those_edges_as_the_layer_of_defects_shifts_them_eV": {"valence": -4.61, "conduction": 1.08}, "peaks_that_it_adds_in_that_gap": [{"eV": -4.45, "state": "filled", "states_on_the_near_atoms": 1.1, "mostly_on": ["O140", "O128", "O146", "O126"]}], "bader_electrons_gained_by_the_electrode": -0.51, "bader_charges": {"Al289": 2.58, "O128": -1.46, "O151": -1.46, "O140": -1.44, "O141": -1.48, "O123": -1.4}, "their_changes_from_the_clean_stack": {"O128": -0.12, "O151": -0.11, "O140": -0.1, "O141": -0.09, "O123": -0.05}, "spin_on_the_near_atoms_muB": 0.0, "shift_of_the_oxide's_bands_eV_by_distance_from_that_interface": {"6 Å": 0.06, "9 Å": 0.06, "11 Å": 0.04, "14 Å": 0.04, "17 Å": 0.02}}, "LAK": {"oxide_edges_nearest_the_defect_in_the_clean_stack_eV": {"valence": -3.98}, "those_edges_as_the_layer_of_defects_shifts_them_eV": {"valence": -3.92, "conduction": 0.89}, "peaks_that_it_adds_in_that_gap": [{"eV": -3.71, "state": "filled", "states_on_the_near_atoms": 1.2, "mostly_on": ["O140", "O128", "O146", "O126"]}], "bader_electrons_gained_by_the_electrode": -0.52, "bader_charges": {"Al289": 2.6, "O128": -1.46, "O151": -1.47, "O140": -1.44, "O141": -1.48, "O123": -1.4}, "their_changes_from_the_clean_stack": {"O128": -0.13, "O151": -0.11, "O140": -0.1, "O141": -0.09, "O123": -0.05}, "spin_on_the_near_atoms_muB": 0.0, "shift_of_the_oxide's_bands_eV_by_distance_from_that_interface": {"6 Å": 0.06, "9 Å": 0.05, "11 Å": 0.04, "14 Å": 0.03, "17 Å": 0.02}}, "r²SCAN": {"oxide_edges_nearest_the_defect_in_the_clean_stack_eV": {"valence": -3.81}, "those_edges_as_the_layer_of_defects_shifts_them_eV": {"valence": -3.76}, "peaks_that_it_adds_in_that_gap": [{"eV": -3.62, "state": "filled", "states_on_the_near_atoms": 1.2, "mostly_on": ["O140", "O128", "O146", "O126"]}], "bader_electrons_gained_by_the_electrode": -0.5, "bader_charges": {"Al289": 2.59, "O128": -1.44, "O151": -1.45, "O140": -1.42, "O141": -1.46, "O123": -1.38}, "their_changes_from_the_clean_stack": {"O128": -0.13, "O151": -0.12, "O140": -0.1, "O141": -0.1, "O123": -0.06}, "spin_on_the_near_atoms_muB": 0.0, "shift_of_the_oxide's_bands_eV_by_distance_from_that_interface": {"6 Å": 0.06, "9 Å": 0.05, "11 Å": 0.04, "14 Å": 0.03, "17 Å": 0.01}}, "PBEsol": {"oxide_edges_nearest_the_defect_in_the_clean_stack_eV": {"valence": -3.33}, "those_edges_as_the_layer_of_defects_shifts_them_eV": {"valence": -3.28, "conduction": 0.69}, "peaks_that_it_adds_in_that_gap": "none found", "bader_electrons_gained_by_the_electrode": -0.46, "bader_charges": {"Al289": 2.54, "O128": -1.39, "O151": -1.4, "O140": -1.36, "O141": -1.41, "O123": -1.32}, "their_changes_from_the_clean_stack": {"O128": -0.14, "O151": -0.13, "O140": -0.11, "O141": -0.11, "O123": -0.06}, "spin_on_the_near_atoms_muB": 0.0, "shift_of_the_oxide's_bands_eV_by_distance_from_that_interface": {"6 Å": 0.05, "9 Å": 0.04, "11 Å": 0.03, "14 Å": 0.02, "17 Å": 0.01}}}, "run_times": ["search of the defect's forms with the learned potential PET-MAD (288 atoms): 269 s on 16 vCPUs (AMD EPYC).", "relaxation with r²SCAN, 7 runs (288 atoms): 193 to 541 s each on 16 vCPUs (AMD EPYC, Intel Xeon).", "single point with r²SCAN, 4 runs (288 atoms): 371 to 1,047 s each on 32 vCPUs (AMD EPYC, Intel Xeon).", "relaxations with a learned potential, and not DFT (288 atoms): 16 s on one shared H100.", "single point with HSE06, 2 runs (288 atoms): 215 to 240 s each on one H200.", "single point with LAK, 2 runs (288 atoms): 1,003 to 1,554 s each on 32 vCPUs (Intel Xeon).", "single point with PBEsol, 2 runs (288 atoms): 452 to 761 s each on 32 vCPUs (AMD EPYC)."]}